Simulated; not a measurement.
{"formula": "TeSe2", "space_group": "C2", "property": "second-order optical susceptibility", "method": {"name": "r²SCAN perturbation theory to third order, for the electrons at low frequency with the ions held, on the structure from r²SCAN+rVV10", "program": "The DFT code, with our own scripts for the figures over directions", "known_error": "In our tests on CdTe, ZnGeP₂, GaAs and ZnO, whose gaps in r²SCAN are under 1.5 eV, the largest entries were 1.2, 1.2, 1.35 and 3.2 times those measured with infrared light (ZnO's by Zu et al., arXiv:2304.14532), and a smaller entry was far rougher."}, "notes": ["The response has local fields but no excitons, and keeps r²SCAN's own gap, which is about 1.1 eV on its k-mesh, though a mesh can miss the band edges.", "d is half of χ⁽²⁾, in Voigt's notation with x along a, y along b and z normal to both. Symmetry, and Kleinman's at low frequency, gives the entries that aren't listed, and all change sign in the inverted crystal.", "A powder's d is Kurtz and Perry's root mean square over orientations, which ignores phase matching. The largest d is a size, without its sign.", "The values leave out spin–orbit coupling.", "The remaining notes are on the crystal's structure and ground state.", "Without spin–orbit coupling, a narrow gap in r²SCAN+rVV10 of a compound of Sb, Te, Hg or Tl can be too wide as well as too narrow."], "values": {"powder_d_pm_per_V": 244, "largest_d_with_pump_and_harmonic_polarised_alike_pm_per_V": 384, "light_polarised_for_that_d": "along b", "d_pm_per_V": {"d22": 384, "d16": -321, "d14": -77.5, "d23": 29.9}, "refractive_indices_for_light_polarised": {"at θ = 69° from z and φ = 180° from x": 3.625, "along b": 3.629, "at θ = 21° from z and φ = 0° from x": 4.616}, "miller_ratio_pm_per_V": 0.074}, "structure": {"cell": {"a": 7.6, "b": 4.257, "c": 5.345, "beta": 91.11}, "sites": [["Te", "2a", 0, 0, 0], ["Se", "4c", 0.1157, 0.6172, 0.6599]], "relaxed_in": "r²SCAN+rVV10", "starting_structure": "a calculated one from the Materials Project"}, "ground_state": {"method": "r²SCAN+rVV10", "program": "dft", "energy_above_hull_meV_per_atom": 0, "magnetic_order": "none"}, "notes_on_the_results": {"notes": ["Miller's ratio is the powder's d over the cube of the mean linear susceptibility. The run bounds its own numerical error at 0.30 pm/V in an entry of d."]}, "run_times": {"this_property": ["r²SCAN DFPT Raman tensors and χ⁽²⁾ with their ground state (3 atoms, 180 k-points, 800-point k-mesh for the density and further k-points of its own for the field's response): 10 min on 16 vCPUs (AMD EPYC)."]}}